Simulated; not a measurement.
{"formula": "Dy3SnC", "space_group": "Pm-3m", "property": "surface energy and work function", "of": {"face": "(1 0 0)", "terminations": ["DySn, with Dy2C at 2.44 Å beneath it as cut", "Dy2C, with DySn at 2.43 Å beneath it as cut"]}, "method": {"name": "r²SCAN on a slab", "program": "our DFT code", "known_error": "In our r²SCAN tests, work functions were 0.2 eV too low on average and up to 0.7 (37 faces of 16 crystals), and five elements' mean surface energies within 21% of measurement; compounds' are untested."}, "notes": ["The surface stress is rough: in our test on one face of a metal, it went from 0.8 to 1.9 N/m with the mesh and the thickness.", "The cut breaks 16.9 Dy–Dy (3.44 Å), 16.9 Dy–Sn (3.44 Å) and 4.2 Dy–C (2.44 Å) bonds per nm², for the two new faces together.", "The slab's two sides differ, so its energy and stress are their means, and any pair of numbers is in the order of the terminations.", "The slab is bare and stoichiometric. A learned potential (PET-OMat) chose its cut and starting positions, from which r²SCAN relaxed it, with its middle held. A reconstruction may have been missed, and no other thickness was tried.", "The values leave out spin–orbit coupling.", "The remaining notes are on the crystal's structure and ground state.", "Dy is calculated as trivalent, with its 4f electrons held in the core, so their moment and levels are left out. Its PAW file is pslibrary's, regenerated with an added f projector that was set by agreement with VASP.", "The ground state's values with spin–orbit coupling are our DFT code's without it, plus the changes that VASP finds in r²SCAN, since our DFT code can't add it with our PAW files that hold 4f electrons in the core."], "values": {"mean_surface_energy_J_per_m2": 1.09, "work_function_eV": [3.05, 3.36], "mean_tensile_surface_stress_averaged_over_directions_N_per_m": 1.7, "outer_atoms_move_out_from_slab_middle_A": [{"Dy": -0.03, "Sn": -0.24}, {"Dy": 0.12, "C": -0.07}]}, "structure": {"cell": {"a": 4.87}, "sites": [["Dy", "3c", 0, 0.5, 0.5], ["Sn", "1a", 0, 0, 0], ["C", "1b", 0.5, 0.5, 0.5]], "relaxed_in": "r²SCAN", "starting_structure": "a calculated one from the Materials Project", "slab": {"atoms": 15, "thickness_A": 14.6, "surface_cell": {"a": 4.87, "b": 4.87, "gamma": 90.0}}}, "ground_state": {"method": "r²SCAN", "program": "our DFT code", "energy_above_hull_meV_per_atom": 0, "magnetic_order_without_4f_moments": "none"}, "run_times": {"this_property": ["The learned potential PET-OMat, first guess at the structure, which DFT may not use (5 atoms): 10 s on 4 vCPUs (AMD EPYC).", "The learned potential PET-OMat, screening and relaxations of candidate slabs, 3 runs (at most 112 atoms): from 31 s (1 face) to 93 s (7 faces) on 16 vCPUs, summing to 2.6 min.", "Our DFT code, r²SCAN relaxation in a fixed cell, 4 runs (cell with vacuum): from 32 s (15 atoms, 64 k-points, 5 steps) to 5.0 min (60 atoms, 24 k-points, 8 steps) on 16 vCPUs (Intel Xeon), summing to 8.7 min.", "Our DFT code, r²SCAN single point, 4 runs: from 26 s (5 atoms, 2,016 k-points) to 3.1 min (15 atoms, 144 k-points, cell with vacuum) on 4 vCPUs (Intel Xeon), summing to 5.0 min.", "Our DFT code, r²SCAN single point, 4 runs: from 36 s (10 atoms, 960 k-points) to 78 s (25 atoms, 96 k-points, cell with vacuum) on 16 vCPUs, summing to 4.2 min.", "Together these used 4.5 vCPU-hours.", "These runs were for 4 cuts of its faces together."]}}